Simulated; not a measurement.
{"formula": "Ag2Zr(SeO3)2F2", "space_group": "Cmce", "property": "point defect", "of": {"defect": "N on O's site", "site": ["O", "8f", 0, 0.2353, 0.9161]}, "method": {"name": "HSE06 supercell at one k-point, with the atoms held where r²SCAN left them after a search in PBEsol, and corrected for its size", "program": "VASP 6.6.1, with our DFT code for the band gap and the permittivities, and pydefect 0.10.1 for the correction"}, "notes": ["The remaining notes are on the crystal's structure and ground state.", "r²SCAN puts Cu's and Ag's filled d levels too high, so such a compound's gap is typically 0.8 to 1.5 eV too narrow, and can close."], "caution": "Some of these results are doubtful; see the notes after them.", "values": {"stable_charges": null, "transition_levels": null}, "structure": {"cell": {"a": 7.404, "b": 31.432, "c": 6.29}, "sites": [["Ag", "8d", 0.2204, 0, 0], ["Ag", "8e", 0.25, 0.2328, 0.25], ["Zr", "8e", 0.25, 0.1193, 0.25], ["Se", "8f", 0, 0.0756, 0.6623], ["Se", "8f", 0, 0.182, 0.8721], ["O", "8f", 0, 0.0243, 0.7364], ["O", "8f", 0, 0.2353, 0.9161], ["O", "16g", 0.183, 0.0741, 0.491], ["O", "16g", 0.1823, 0.1685, 0.0259], ["F", "8f", 0, 0.0933, 0.1215], ["F", "8f", 0, 0.1453, 0.3869]], "relaxed_in": "r²SCAN", "starting_structure": "a measured one from the Crystallography Open Database"}, "ground_state": {"method": "r²SCAN", "program": "our DFT code", "energy_above_hull_meV_per_atom": 0, "magnetic_order": "none"}, "notes_on_the_results": {"notes": ["Charges from +1 to −1 were calculated, in a supercell of 104 atoms whose images lie 9.7 Å apart. There, at one mean-value k-point, away from Γ, VASP relaxed eleven defect structures with PBEsol, and then, with r²SCAN, the best at each charge that the defect held. A relaxation stops, often at its first step in the second functional, once it is predicted to gain under 4 meV more in the first or 8 meV in the second, and that gain is counted. One that runs out of steps may have up to 50 meV left. The size correction (after Kumagai and Oba) uses a static permittivity of 8.8 to 10.7 by axis. Of three sites it is on the one that is lowest at a charge of −1, by 0.55 and 0.58 eV in PBEsol. Its other charges were started only there, and on another site its levels may differ. Of the four sites that O has, only three were calculated.", "VASP then ran HSE06 on four of the defect's structures and on the perfect cell, with the atoms held. Those are the states that were stable in r²SCAN or might become so, and the hybrid hasn't tested any other charge. The valence-band top is the perfect cell's highest level, moved by r²SCAN's step from its k-point to the true top, and the gap of 3.8 eV is HSE06's by our DFT code.", "Its levels in HSE06 aren't settled, since not every run finished soundly.", "Counting from the valence-band top, the study from r²SCAN's energies, in the same gap, has (+1/0) at 0.47 eV; (0/−1) at 1.28 eV.", "These further numbers aren't settled. By HSE06's own states, at 0 and −1, (0/−1) lies 1.11 eV above the valence-band top."], "on_the_method": {"known_error": "Only two deep acceptors' levels were checked, which were 0.06 and 0.13 eV deeper than measured."}}, "run_times": {"this_property": ["Our DFT code, r²SCAN single point (52 atoms, 12 k-points): 22 s on 4 vCPUs (AMD EPYC).", "Our DFT code, HSE06 single point (52 atoms, 12 k-points): 2.9 min on 32 vCPUs (AMD EPYC).", "Our DFT code, r²SCAN single point with band energies (52 atoms, 32 k-points, bands at 4 k-points): 14 s on 16 vCPUs (AMD EPYC).", "Our DFT code, r²SCAN DFPT Γ-point phonons, permittivity and Born charges with their ground state (52 atoms, 32 k-points, further k-points of its own for the field's response): 7.3 min on 16 vCPUs (AMD EPYC).", "pydefect, finite-size charge corrections, 18 runs: 2 to 4 s each on 4 vCPUs (AMD EPYC), summing to 46 s.", "Its runs, timed or not, include those on the perfect crystal, and the semilocal search for the defect's structures."]}}